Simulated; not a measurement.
{"material": "amorphous SiO₂/largely crystalline HfO₂ with an oxide layer of 50% P and 50% W", "family": "dipole layers between amorphous silica and largely crystalline hafnia", "design": {"dopant": "W", "codopant": "P", "share": 50}, "added_cations_1e14_per_cm2": {"P": 3.63, "W": 3.63}, "method": "Learned potentials made this structure. NEP89 quenched the two films, and PET-MAD relaxed them, and then, with every mass set to 25 u, melted the middle of the stack at 5000 K, held it at 3200 K for 4.5 ps, cooled it to 1400 K in 9 ps and then to 100 K, and relaxed it. r²SCAN at 500 eV (PAW, Γ point, dipole correction) then relaxed it for up to 12 steps, towards 0.12 eV/Å. Atoms tagged 0 stayed where the potentials put them, and those tagged 2 moved as one body. The undoped stacks' and crystalline oxides' values were calculated beforehand in the DFT code, with the same PAW files. A threshold shift is the vacuum step of a blank, which is the same stack with a layer of HfO₂, less this stack's. In trials with P alone, no chain of bonds joined the silica to the hafnia in 3 of 16 cells. The shift of such a cell is that of two separate faces with the oxide between them, and not of a bonded gate stack.", "check_against_measurements": "This method missed its check: for six elements, differences between mean shifts were 0.32 V off, where 0.25 was allowed and predicting no change gives 0.44. That supports a large change's direction, and not its size. The other quantities are unchecked. No measured shift was compared for P. No measured shift was compared for W.", "limits": "There is no silicon channel, gate metal or fixed charge, and the layer was put at the interface by hand. The potentials have no explicit long-range electrostatics. PET-MAD's energies favour large dipoles more than r²SCAN's do, so it probably exaggerates differences between layers. The slab's free faces can set its gap. The melt's height is fixed by an assumed volume for each oxide, which the added thickness mostly repeats.", "note": "This is one small glass. Its step scatters from glass to glass by 0.6 to 1.2 V, depending on the layer, so only the mean of many is a prediction. A state's shares are as the DFT code divides it among the atoms, and another division would give other shares.", "zero_of_the_shifts": "The blank only adds HfO₂ to HfO₂, which should shift nothing, yet its vacuum step lies 0.26 ± 0.05 V from that of the stack with no layer, for an unknown cause. So the zero of these shifts is unsure by about that much, and those from the blank were mostly more negative than the measured ones.", "threshold_shift_of_all_cells_V": {"mean": -0.335, "standard_error": 0.097, "cells": 124, "mean_from_the_stack_with_no_layer": -0.058}, "r2SCAN": {"vacuum_step_hafnia_less_silica_eV": -0.804, "slab_gap_eV": 2.705, "highest_filled_state_shares": {"Si": 0.0, "O": 0.96, "Hf": 0.04, "P": 0.0, "W": 0.0}, "lowest_empty_state_shares": {"Si": 0.0, "O": 0.4, "Hf": 0.04, "P": 0.01, "W": 0.55}, "threshold_shift_V": -1.218, "largest_force_left_eV_per_angstrom": 0.09, "dopants": {"P": {"effective_coordination_number": 3.97, "oxygen_bond_angstrom": 1.537, "share_of_its_oxygens_on_Si": 0.19, "share_of_its_oxygens_on_Hf": 0.62}, "W": {"effective_coordination_number": 4.44, "oxygen_bond_angstrom": 1.822, "share_of_its_oxygens_on_Si": 0.12, "share_of_its_oxygens_on_Hf": 0.41}}, "Si_O_Si_bridges": 45, "oxygens_on_one_Si": 7, "O_O_bonds": 0}, "structure_from_the_learned_potentials": {"cell_angstrom": [10.5, 10.5, 31.0], "elements": "Si O Si O Si O Si Si O O O Si O Si O O O Si O O O O Si O Si O O O O Si O O O O O O Si Si Si Si Si O O O O O Si O O O O O O O O O Si O O O Si Si O O O Si O Si O O Si Si O O Hf Hf O O Hf O Hf O O O O Hf Hf O Hf O Hf O O Hf O O O O O Hf O Hf O O O O Hf O O O O Hf O O Hf O O Hf Hf O O Hf O Hf Hf O Hf O O O Hf O O O Hf O O O O O O Hf Hf O O O O O O O P O P O O W O O O O O W O O O W O P O O W O O P", "tags": "010100001111110111111101100110010010111010000111100000100001010011010010121221122121122112221112211121211111221211112211122212121221221222121222111111111111111111111111111111", "positions_angstrom": [[3.743, 9.258, 7.52], [4.872, 4.202, 10.782], [0.996, 9.025, 6.678], [3.788, 1.87, 11.287], [5.669, 6.847, 7.686], [3.729, 0.395, 7.733], [1.188, 6.043, 6.359], [9.689, 3.949, 6.127], [7.951, 9.318, 13.007], [1.434, 0.957, 16.25], [9.258, 4.129, 12.785], [8.719, 1.256, 9.604], [1.609, 7.189, 10.273], [1.432, 4.033, 11.01], [6.398, 7.084, 9.111], [7.987, 6.529, 13.592], [3.162, 2.27, 13.928], [9.049, 5.248, 14.018], [0.148, 4.526, 10.178], [8.792, 0.004, 10.661], [5.548, 5.342, 12.909], [1.402, 2.657, 11.885], [3.985, 4.706, 6.48], [8.69, 1.405, 12.903], [2.671, 1.762, 12.482], [5.349, 4.508, 5.554], [6.988, 3.467, 7.388], [8.845, 2.567, 10.576], [2.348, 0.207, 12.806], [10.188, 5.199, 8.793], [9.614, 4.097, 7.755], [10.379, 9.89, 12.725], [8.946, 6.193, 9.077], [3.477, 3.138, 6.718], [1.846, 5.271, 12.004], [4.702, 2.614, 8.8], [6.158, 4.432, 11.666], [7.587, 7.781, 12.673], [3.976, 3.035, 10.165], [4.295, 1.884, 7.416], [8.482, 2.838, 12.161], [2.595, 9.152, 6.37], [4.532, 5.652, 7.73], [8.241, 4.316, 5.422], [0.747, 9.041, 8.289], [2.55, 3.737, 9.859], [2.181, 6.818, 11.744], [8.027, 7.623, 11.12], [10.388, 6.302, 13.842], [8.18, 1.117, 6.384], [0.695, 7.567, 6.012], [9.844, 1.242, 8.393], [0.072, 10.287, 6.19], [0.232, 5.026, 5.541], [1.467, 9.735, 10.634], [2.716, 5.594, 5.955], [6.854, 4.629, 6.236], [5.634, 1.477, 6.603], [7.288, 1.22, 8.794], [6.865, 3.122, 12.227], [9.772, 1.103, 6.742], [8.925, 10.42, 12.299], [5.046, 8.304, 7.183], [3.22, 8.6, 8.913], [7.231, 5.229, 10.795], [7.662, 6.545, 9.974], [6.85, 6.189, 6.746], [1.722, 8.626, 9.504], [0.929, 5.877, 7.97], [10.278, 2.436, 5.943], [1.361, 9.584, 12.243], [7.044, 1.832, 7.298], [1.072, 3.457, 16.893], [3.15, 3.112, 23.565], [4.127, 8.505, 18.734], [1.901, 6.604, 25.152], [6.005, 4.858, 25.576], [6.2, 2.026, 15.205], [0.492, 3.31, 21.19], [0.755, 4.855, 25.578], [1.902, 3.106, 25.152], [9.503, 0.049, 19.937], [8.4, 3.105, 23.566], [4.461, 1.19, 21.924], [3.513, 2.41, 16.708], [9.813, 8.354, 24.048], [7.152, 3.106, 25.152], [8.276, 5.49, 18.244], [3.821, 3.11, 21.252], [0.757, 8.355, 25.572], [4.564, 8.358, 24.047], [5.679, 10.108, 23.762], [4.601, 7.161, 17.09], [0.213, 6.836, 15.677], [7.976, 3.223, 17.19], [0.757, 1.356, 25.575], [8.399, 6.609, 23.565], [1.968, 1.784, 21.274], [5.847, 8.867, 19.539], [6.262, 9.455, 21.413], [3.198, 4.86, 25.524], [8.884, 6.495, 21.446], [0.427, 6.603, 23.762], [2.625, 4.584, 15.062], [5.527, 3.248, 17.795], [3.534, 7.028, 19.999], [0.068, 8.793, 20.29], [1.717, 8.793, 21.418], [0.43, 3.106, 23.761], [3.148, 10.106, 23.564], [7.634, 4.272, 14.636], [9.814, 4.854, 24.049], [3.353, 10.065, 19.623], [4.49, 5.051, 21.904], [2.273, 6.572, 21.476], [3.4, 2.941, 19.216], [8.449, 1.36, 25.523], [1.9, 10.105, 25.149], [2.868, 10.492, 21.468], [10.48, 3.638, 19.387], [2.156, 6.76, 16.213], [9.814, 1.357, 24.048], [6.006, 1.356, 25.577], [7.15, 6.607, 25.151], [6.884, 3.932, 19.373], [3.199, 8.356, 25.522], [5.61, 6.366, 20.859], [3.198, 1.358, 25.517], [5.691, 5.583, 19.139], [8.446, 4.858, 25.52], [4.564, 4.858, 24.048], [9.842, 4.798, 21.987], [8.449, 8.357, 25.524], [8.398, 10.108, 23.566], [9.867, 4.062, 17.554], [5.678, 3.107, 23.763], [3.149, 6.607, 23.565], [6.007, 8.359, 25.574], [7.378, 5.237, 20.948], [0.425, 10.105, 23.762], [7.087, 7.707, 21.523], [4.566, 1.356, 24.046], [7.152, 10.107, 25.153], [5.678, 6.608, 23.76], [5.252, 4.784, 15.689], [3.504, 4.771, 17.589], [3.852, 6.873, 11.835], [0.484, 6.734, 20.633], [2.095, 4.546, 21.327], [8.269, 2.316, 19.748], [9.129, 6.756, 18.068], [5.909, 7.811, 12.768], [3.953, 3.285, 17.853], [9.675, 1.68, 21.746], [0.722, 8.868, 15.494], [1.977, 2.907, 15.338], [0.557, 2.713, 14.412], [0.055, 6.105, 17.837], [0.828, 9.277, 18.326], [9.544, 8.4, 21.937], [8.992, 7.574, 19.369], [1.57, 9.793, 16.766], [3.289, 9.384, 16.952], [4.54, 8.554, 21.95], [5.648, 3.082, 20.533], [3.787, 5.93, 16.101], [7.416, 0.568, 21.229], [4.86, 6.714, 12.994], [8.978, 7.584, 16.802], [9.606, 5.05, 15.648], [6.632, 3.502, 15.893], [4.186, 6.848, 14.336], [1.775, 8.068, 12.696], [8.691, 1.16, 20.638]]}, "structure_after_r2SCAN": {"cell_angstrom": [10.5, 10.5, 31.0], "elements": "Si O Si O Si O Si Si O O O Si O Si O O O Si O O O O Si O Si O O O O Si O O O O O O Si Si Si Si Si O O O O O Si O O O O O O O O O Si O O O Si Si O O O Si O Si O O Si Si O O Hf Hf O O Hf O Hf O O O O Hf Hf O Hf O Hf O O Hf O O O O O Hf O Hf O O O O Hf O O O O Hf O O Hf O O Hf Hf O O Hf O Hf Hf O Hf O O O Hf O O O Hf O O O O O O Hf Hf O O O O O O O P O P O O W O O O O O W O O O W O P O O W O O P", "tags": "010100001111110111111101100110010010111010000111100000100001010011010010121221122121122112221112211121211111221211112211122212121221221222121222111111111111111111111111111111", "positions_angstrom": [[3.743, 9.258, 7.52], [4.944, 4.286, 10.72], [0.996, 9.025, 6.678], [3.841, 1.983, 11.327], [5.669, 6.847, 7.686], [3.729, 0.395, 7.733], [1.188, 6.043, 6.359], [9.689, 3.949, 6.127], [7.95, 9.503, 12.942], [1.359, 1.513, 15.981], [9.24, 4.352, 12.678], [8.716, 1.342, 9.595], [1.539, 7.252, 10.292], [1.461, 4.087, 11.007], [6.398, 7.084, 9.111], [7.979, 6.763, 13.516], [3.114, 2.446, 13.927], [9.074, 5.505, 13.92], [0.173, 4.54, 10.168], [8.842, 0.13, 10.667], [5.492, 5.496, 12.892], [1.407, 2.689, 11.846], [3.985, 4.706, 6.48], [8.786, 1.596, 12.877], [2.694, 1.863, 12.492], [5.349, 4.508, 5.554], [6.988, 3.467, 7.388], [8.785, 2.691, 10.52], [2.403, 0.302, 12.81], [10.188, 5.199, 8.793], [9.614, 4.097, 7.755], [10.419, 10.022, 12.705], [8.946, 6.193, 9.077], [3.477, 3.138, 6.718], [1.861, 5.329, 12.001], [4.702, 2.614, 8.8], [6.159, 4.562, 11.69], [7.613, 7.976, 12.542], [4.02, 3.109, 10.165], [4.295, 1.884, 7.416], [8.493, 3.016, 12.119], [2.595, 9.152, 6.37], [4.532, 5.652, 7.73], [8.241, 4.316, 5.422], [0.747, 9.041, 8.289], [2.596, 3.814, 9.868], [2.143, 6.891, 11.752], [8.123, 7.793, 11.012], [10.397, 6.569, 13.66], [8.18, 1.117, 6.384], [0.695, 7.567, 6.012], [9.844, 1.242, 8.393], [0.072, 10.287, 6.19], [0.232, 5.026, 5.541], [1.523, 9.812, 10.622], [2.716, 5.594, 5.955], [6.854, 4.629, 6.236], [5.634, 1.477, 6.603], [7.288, 1.22, 8.794], [6.869, 3.25, 12.252], [9.772, 1.103, 6.742], [8.975, 10.593, 12.294], [5.046, 8.304, 7.183], [3.22, 8.6, 8.913], [7.253, 5.395, 10.892], [7.694, 6.632, 9.971], [6.85, 6.189, 6.746], [1.724, 8.67, 9.514], [0.929, 5.877, 7.97], [10.278, 2.436, 5.943], [1.405, 9.69, 12.235], [7.044, 1.832, 7.298], [1.101, 3.968, 16.766], [3.223, 3.931, 23.461], [4.158, 9.264, 18.596], [1.974, 7.423, 25.048], [6.077, 5.677, 25.472], [6.123, 2.49, 15.394], [0.585, 4.107, 21.153], [0.828, 5.674, 25.474], [1.975, 3.925, 25.048], [9.674, 0.883, 19.805], [8.472, 3.924, 23.462], [4.553, 1.952, 21.811], [3.534, 2.92, 16.772], [9.886, 9.173, 23.944], [7.224, 3.925, 25.048], [8.375, 6.129, 18.178], [3.896, 3.921, 21.218], [0.83, 9.174, 25.468], [4.637, 9.177, 23.943], [5.752, 10.927, 23.658], [4.521, 7.794, 16.992], [0.216, 7.292, 15.45], [8.061, 3.786, 17.169], [0.83, 2.176, 25.471], [8.471, 7.428, 23.461], [2.042, 2.572, 21.262], [5.871, 9.533, 19.442], [6.297, 10.275, 21.283], [3.271, 5.679, 25.42], [8.94, 7.305, 21.346], [0.5, 7.422, 23.658], [2.978, 4.936, 14.956], [5.58, 3.851, 17.82], [3.577, 7.829, 19.879], [0.152, 9.552, 20.16], [1.783, 9.589, 21.308], [0.502, 3.926, 23.658], [3.221, 10.924, 23.46], [7.706, 4.526, 14.548], [9.887, 5.673, 23.945], [3.402, 10.819, 19.497], [4.558, 5.909, 21.797], [2.351, 7.379, 21.387], [3.474, 3.588, 19.231], [8.522, 2.179, 25.419], [1.973, 10.924, 25.045], [2.937, 11.286, 21.359], [10.667, 4.368, 19.324], [2.162, 7.085, 15.926], [9.887, 2.176, 23.944], [6.079, 2.175, 25.473], [7.223, 7.426, 25.047], [6.922, 4.717, 19.351], [3.272, 9.175, 25.418], [5.662, 7.228, 20.731], [3.271, 2.177, 25.413], [5.728, 6.333, 19.05], [8.518, 5.676, 25.416], [4.637, 5.677, 23.944], [9.913, 5.614, 21.882], [8.522, 9.176, 25.42], [8.471, 10.927, 23.462], [9.947, 4.644, 17.516], [5.751, 3.926, 23.659], [3.222, 7.426, 23.461], [6.08, 9.178, 25.471], [7.423, 6.086, 20.857], [0.498, 10.924, 23.658], [7.154, 8.557, 21.436], [4.639, 2.175, 23.942], [7.225, 10.926, 25.049], [5.75, 7.428, 23.657], [5.472, 5.424, 15.76], [3.556, 5.334, 17.528], [3.816, 6.976, 11.762], [0.57, 7.521, 20.522], [2.178, 5.349, 21.26], [8.394, 3.139, 19.682], [9.219, 7.392, 17.92], [5.938, 7.944, 12.468], [4.006, 3.856, 17.844], [9.754, 2.456, 21.676], [0.79, 9.314, 15.337], [2.052, 3.417, 15.238], [0.694, 3.577, 14.229], [0.134, 6.723, 17.664], [0.842, 9.949, 18.145], [9.616, 9.212, 21.8], [9.102, 8.276, 19.185], [1.559, 10.367, 16.559], [3.282, 10.03, 16.772], [4.592, 9.34, 21.845], [5.741, 3.892, 20.563], [3.877, 6.455, 16.037], [7.546, 1.299, 21.044], [4.881, 6.911, 12.873], [9.018, 8.136, 16.611], [9.598, 5.518, 15.576], [6.697, 3.994, 15.922], [4.307, 7.248, 14.225], [1.799, 8.172, 12.701], [8.824, 1.948, 20.526]]}, "run_times": ["melt and quench of 2 cells with the learned potential PET-MAD, 64 runs (174 atoms): 2,220 to 6,675 s each on 4 vCPUs (AMD EPYC, Intel Xeon).", "r²SCAN relaxation, 128 runs (174 atoms): 137 to 687 s each on 16 vCPUs (AMD EPYC, Intel Xeon).", "HSE06 single point, 4 runs (174 atoms): 412 to 804 s each on 16 vCPUs (AMD EPYC, Intel Xeon)."]}